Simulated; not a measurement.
{"formula": "Rb2MgMnH6", "space_group": "P-3m1", "property": "orbital make-up of the electronic states", "method": {"name": "r²SCAN, with Löwdin's projections of the states", "program": "our DFT code", "known_error": "In our tests on 61 crystals, our DFT code and VASP agreed within 0.05 eV on a centre and 1 point on a share nine times in ten, but another choice of orbitals often changes a share by 10 to 60% of itself, and typically moves a centre by 0.1 eV, or by 0.3 for an early metal's d and 0.7 for a metal's p."}, "notes": ["Our DFT code projects the states on free atoms' orbitals, made orthogonal by Löwdin's method, and our own script averages over energy, so counts and shares are approximate.", "A shell's centre is the mean energy of the middle 80% of its filled states, over all its element's atoms, and its marks are the means around their 10% and 90% points. Its count includes its share of the bonds, so a formally empty shell has one too.", "Energies are from the valence-band top, and states are counted down to −12 eV, or −17 for Rb 4p. A shell may have gaps between its marks, so its centre is a mean and needn't be a level. Weight in a distant band can pull a mark far out, and the centre too.", "The shares of the highest filled and the lowest empty state are means over any states that are degenerate with them. Those within 0.3 eV can differ, since a flatter band nearby can outweigh that state.", "The rest of the states lies in shells that aren't named, such as most elements' outer s, or in no orbital, as between the atoms. Most metals' empty p shells aren't projected on, so their neighbours' counts and shares take in part of that weight.", "These states are calculated without spin–orbit coupling, which would split Rb 4p.", "The remaining notes are on the crystal's structure and ground state.", "r²SCAN can choose the wrong magnetic order, or give one to a crystal that really has none."], "caution": "The crystal's structure or ground state is in some doubt; see the notes after the results.", "structure": {"cell": {"a": 6.038, "c": 4.898}, "sites": [["Rb", "2d", "1/3", "2/3", 0.2873], ["Mg", "1a", 0, 0, 0], ["Mn", "1b", 0, 0, 0.5], ["H", "6i", 0.1311, 0.8689, 0.7061]], "relaxed_in": "r²SCAN", "starting_structure": "a calculated one, made by putting other elements into a structure from the Materials Project or the Crystallography Open Database and relaxing it with the learned potential PET-OMat"}, "values": {"filled_shells": {"Rb 4p": {"electrons_per_atom": 6.0, "centre_eV": -12.44, "lower_mark_eV": -12.6, "upper_mark_eV": -12.3}, "Mn 3d": {"electrons_per_atom": 6.1, "centre_eV": -1.53, "lower_mark_eV": -4.2, "upper_mark_eV": -0.2}, "H 1s": {"electrons_per_atom": 1.4, "centre_eV": -4.17, "lower_mark_eV": -6.3, "upper_mark_eV": -3.5}}, "shares_within_0.3_eV_of_the_valence_band_top_percent": {"Mn 3d": 90, "H 1s": 2, "the rest": 8}, "shares_within_0.3_eV_of_the_conduction_band_bottom_percent": {"Mn 3d": 77, "H 1s": 2, "the rest": 21}, "shares_of_the_highest_filled_state_percent": {"Mn 3d": 93, "H 1s": 2, "the rest": 6}, "shares_of_the_lowest_empty_state_percent": {"Mn 3d": 67, "H 1s": 2, "the rest": 31}}, "ground_state": {"method": "r²SCAN", "program": "our DFT code", "energy_above_hull_meV_per_atom": 8, "magnetic_order": "antiferromagnetic"}, "notes_on_the_results": {"notes": ["The highest energy at which Rb 4p holds most of the states is −12.24 eV, and the next band begins 4.50 eV above that.", "The remaining notes are on the crystal's structure and ground state.", "In its magnetic order, a distortion strains the crystal by up to 1.0% and shifts atoms by up to 0.02 Å, which is averaged out in the structure that is given.", "Without a U, the gap in r²SCAN of a compound with moments on an open d shell can be several times too narrow."]}, "run_times": {"this_property": ["Our DFT code, r²SCAN single point with density of states (20 atoms, 5×5×5 k-mesh, 11×11×11 k-mesh for the density of states, spin-polarised): 61 s on 16 vCPUs (AMD EPYC)."]}}